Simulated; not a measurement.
{"formula": "Sc4SeS5", "space_group": "C2/m", "property": "large polarons", "method": {"name": "r²SCAN, by Fröhlich's model and Feynman's solution of it, from the band masses, the Born charges and the vibrations at Γ", "program": "dft", "known_error": "In our tests on six simple semiconductors and halides, the electrons' coupling lay within 20% of the value that follows from measurements in five (listed by Devreese, arXiv:cond-mat/0004497) and was half of it in CuCl (whose measured phonon we took from memory), and holes, edges of d or f bands and compounds of Pb, Bi or Po weren't tested."}, "notes": ["Spin–orbit coupling is left out. Where an edge is made of the levels of Se, other than s levels, it can change that carrier's mass severalfold, and the other values change with the mass.", "Masses are in electron masses, at the polar phonons' energy from each band edge, and α is the Fröhlich coupling. The model leaves out short-range forces, which can trap a carrier whatever its α.", "Here k is in the reciprocal vectors of the cell that is given."], "caution": "Some of these results are doubtful; see the notes after them.", "structure": {"cell": {"a": 16.132, "b": 3.732, "c": 7.65, "beta": 105.49}, "sites": [["Sc", "4i", 0.1809, 0, 0.1175], ["Sc", "4i", 0.495, 0, 0.7297], ["Se", "2a", 0, 0, 0], ["S", "2c", 0, 0, 0.5], ["S", "4i", 0.3386, 0, 0.1343], ["S", "4i", 0.3379, 0, 0.674]], "relaxed_in": "r²SCAN", "starting_structure": "a calculated one from the Alexandria database"}, "values": {"electron_frohlich_coupling": null, "electron_polaron_binding_meV": null, "electron_polaron_mass_m_e": null, "hole_frohlich_coupling": null, "hole_polaron_binding_meV": null, "hole_polaron_mass_m_e": null, "mean_longitudinal_polar_phonon_meV": 44}, "ground_state": {"method": "r²SCAN", "program": "dft", "energy_above_hull_meV_per_atom": 95, "magnetic_order": "none"}, "notes_on_the_results": {"notes": ["ε∞ is 7.32 and ε₀ is 19.0, and 1/ε∞ − 1/ε₀, as a mean over directions, is 0.0836. The longitudinal polar modes that screen most lie between 32 and 52 meV.", "Electrons, at the zone-boundary point k = (1, 0, 0): the conductivity mass is 0.47, and α uses ⟨√m⟩² = 0.60. Summed over the polar modes, α is 1.13, and with a mean phonon of 45 meV the length √(ħ/2mω) is 11.9 Å. The polaron is bound by 51.3 meV, and its mass is 0.63. With the band's anisotropy, the coupling is taken to add to the polaron's mass as α = 1.63 would in a round band. By direction and band, the masses run from about 0.29 to 6.2 or more, so one mass stands for them only roughly. None of these numbers for the electrons counts as a value, since in r²SCAN another valley at Γ, or a flat stretch of the band, lies within 0.05 eV of their edge, and the model leaves that out.", "Holes, at Γ: the conductivity mass is 0.77, and α uses ⟨√m⟩² = 0.89. Summed over the polar modes, α is 1.39, and with a mean phonon of 44 meV the length √(ħ/2mω) is 9.8 Å. The polaron is bound by 62.7 meV, and its mass is 1.1. With the band's anisotropy, the coupling is taken to add to the polaron's mass as α = 1.76 would in a round band. By direction and band, the masses run from about 0.32 to 1.8 or more, so one mass stands for them only roughly. None of these numbers for the holes counts as a value, since in r²SCAN another valley at the zone-boundary point k = (1, 0, −0.5), or a flat stretch of the band, lies within 0.05 eV of their edge, and the model leaves that out.", "With so narrow a calculated gap, ε∞ and a light band's mass can be far off, and the polarons' values with them.", "The remaining notes are on the crystal's structure and ground state.", "In r²SCAN, a gap as narrow as this crystal's is often half the real one, or less."]}, "run_times": {"this_property": ["r²SCAN DFPT Γ-point phonons, permittivity and Born charges with their ground state (10 atoms, 200 k-points, further k-points of its own for the field's response): 2.8 min on 16 vCPUs (Intel Xeon).", "r²SCAN single point with band energies, 2 runs (10 atoms, 108 k-points, bands at 105 k-points): 11 s each on 16 vCPUs (Intel Xeon).", "r²SCAN single point with band energies, 4 runs (10 atoms, 108 k-points): from 16 s (bands at 5 k-points) to 19 s (bands at 16 k-points) on 4 vCPUs (Intel Xeon), summing to 71 s.", "Together these used 56 vCPU-minutes."]}}